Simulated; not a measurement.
{"formula": "CrMnPtGa", "space_group": "F-43m", "property": "magnetic ground state among collinear orders", "method": {"name": "r²SCAN", "program": "dft", "known_error": "On metals of V to Ni other than oxides and halides in our tests, it told rightly whether a magnet has a net moment or is an antiferromagnet in 82 of 96, made strong magnets' net moments 14% too large on average, and gave moments to 13 of 22 that have no magnetic order. Its competing phases and elements may have used any of our builds. Put on one zero, their energies agreed within 0.13 meV per atom in nine of ten, but about one magnetic run in fifty ended in another state."}, "notes": ["The moments are spins alone, and a site's is that within a sphere whose radius is about 0.4 of its atom's shortest bond.", "The values with spin–orbit coupling rest on a further run, with no atom moved and the spins started along c. All the others leave it out.", "Moments that are too large can reverse the polarisation's sign, as they do in iron.", "r²SCAN puts the magnetic metals Cr, Fe and Co too low in energy beside many of their compounds, so one that has been made can seem unstable, most of all where that element is among its competing phases.", "In our tests r²SCAN made most magnetic metals' net moments too large, a few by over half. A weak moment can be several times too large, and even a large one may not be real."], "caution": "Some of these results are doubtful; see the notes after them.", "structure": {"cell": {"a": 6.132}, "sites": [["Cr", "4a", 0, 0, 0], ["Mn", "4c", 0.25, 0.25, 0.25], ["Pt", "4b", 0.5, 0.5, 0.5], ["Ga", "4d", 0.75, 0.75, 0.75]], "relaxed_in": "r²SCAN", "starting_structure": "a calculated one from the Alexandria database"}, "values": {"magnetic_order": "ferrimagnetic", "kind_of_order_is_decided_in_this_method": true, "net_moment_μB_per_formula_unit": 0.97, "magnetisation_T": 0.2, "site_moments_μB": {"Cr": -3.15, "Mn": 3.93, "Pt": 0.18, "Ga": 0.06}, "spin_polarisation_at_fermi_level_percent": -54, "with_spin_orbit": {"sizes_of_spin_moments_μB": {"Cr": 3.13, "Mn": 3.92, "Pt": 0.18}, "net_spin_moment_μB_per_formula_unit": 0.99}, "without_it_on_the_same_k_points": {"sizes_of_spin_moments_μB": {"Cr": 3.15, "Mn": 3.93, "Pt": 0.18}, "net_spin_moment_μB_per_formula_unit": 0.97}, "list_of_orders": [{"order": "the ground state's order (spins opposed in all of the Cr–Mn pairs at 2.68 Å, none of the Cr–Cr pairs at 4.37 Å and none of the Mn–Mn pairs at 4.37 Å)", "energy_meV_per_magnetic_atom": -146}, {"order": "spins opposed in 3/4 of the Cr–Mn pairs at 2.68 Å, half of the Cr–Cr pairs at 4.37 Å and half of the Mn–Mn pairs at 4.37 Å", "energy_meV_per_magnetic_atom": -103}, {"order": "spins opposed in half of the Cr–Mn pairs at 2.68 Å, none of the Cr–Cr pairs at 4.37 Å and 2/3 of the Mn–Mn pairs at 4.37 Å", "energy_meV_per_magnetic_atom": -28}, {"order": "parallel spins", "energy_meV_per_magnetic_atom": 0}]}, "ground_state": {"method": "r²SCAN", "program": "dft", "energy_above_hull_meV_per_atom": 45}, "notes_on_the_results": {"notes": ["By their coarse meshes of k-points, the list's energies can be several meV off.", "The polarisation is averaged over about 0.1 eV, and is negative since it favours the minority spin.", "Spins are opposed in all of the Cr–Mn pairs at 2.66 Å.", "This is the lowest state found from seven collinear starts. The list's distances and energies, per Cr or Mn atom, are from rougher runs with fewer k-points, on the structure relaxed from parallel spins. With the two compared states relaxed and with the full k-points, this state lies 153 meV per Cr or Mn atom below parallel spins. The list leaves out further states, from −16.6 up."]}}